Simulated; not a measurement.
{"formula": "TlCo(SO4)2", "space_group": "C2/m", "property": "refractive index and optical absorption", "method": {"name": "r²SCAN+U by independent particles, moved to HSE06's gap, without excitons, local fields, phonons or spin–orbit coupling", "program": "dft", "known_error": "We have no test on magnets, and in our tests on 54 other crystals with direct gaps over 1.2 eV, it missed the refractive index measured below the gap by 3% on average."}, "notes": ["In a magnet one shift for all transitions is crude, and those within an ion's own shell, which colour many such crystals, are missing. Its magnetic order, with its orbitals, has less symmetry than the given structure, and so adds to any difference between polarisations. Domains, or warmth, would average that part out. If p, d or f levels of Tl form a band edge, spin–orbit coupling mixes them, which can brighten a weak or forbidden transition, though not one that parity forbids, and can shrink the spread between polarisations.", "The onsets share the error of HSE06's gap. In our tests on 44 magnetic insulators of 3d metals, HSE06 missed the measured gap, mostly an edge of absorption, by 0.7 eV on average, and was usually too wide.", "The remaining notes are on the crystal's structure and ground state.", "In our tests on oxides, the gap in r²SCAN with a U missed measured ones by 0.5 eV on average, and was about as often too wide as too narrow.", "r²SCAN+U can choose the wrong magnetic order, or give one to a crystal that really has none."], "caution": "The crystal's structure or ground state is in some doubt; see the notes after the results.", "structure": {"cell": {"a": 8.111, "b": 5.189, "c": 8.137, "beta": 96.26}, "sites": [["Tl", "2a", 0, 0, 0], ["Co", "2c", 0, 0, 0.5], ["S", "4i", 0.3758, 0, 0.6886], ["O", "4i", 0.2436, 0, 0.549], ["O", "4i", 0.3174, 0, 0.8508], ["O", "8j", 0.0173, 0.2678, 0.3273]], "relaxed_in": "r²SCAN+U (U = 2.3 eV on Co)", "starting_structure": "a calculated one from the Alexandria database"}, "values": {"refractive_index_at_long_wavelengths": 1.91, "electronic_permittivity": 3.67, "refractive_index_at_589_nm": 2.15, "refractive_index_at_589_nm_by_polarisation": {"at 46° from c": 2.07, "at 50° from b": 2.18, "at 41° from b": 2.21}, "birefringence_at_long_wavelengths": 0.082, "birefringence_at_589_nm": 0.145, "abbe_number": null, "onset_of_direct_absorption_at_1_per_μm_eV": 2.36, "onset_above_band_gap_eV": 0.05, "onset_of_direct_absorption_at_10_per_μm_eV": 2.55, "direct_absorption_at_589_nm_per_μm": 0, "efficiency_of_an_ideal_solar_cell_0.5_μm_thick_by_direct_absorption_percent": 14.6}, "ground_state": {"method": "r²SCAN+U", "program": "dft", "energy_above_hull_meV_per_atom": 39, "magnetic_order": "antiferromagnetic", "kind_of_order_is_decided_in_this_method": false}, "notes_on_the_results": {"notes": ["Every transition is moved up by 1.01 eV, which makes the least direct gap 2.31 eV, as in HSE06. That is also its band gap.", "The transition across r²SCAN+U's least direct gap is forbidden or nearly so: its Kane energy 2|p|²/m is under 0.01 eV. No transition at that point up to 3.0 eV higher has a mean Kane energy of 1 eV.", "Some polarisation reaches 1 per μm at 2.34 eV, and at 2.50 eV all of them do, a spread of 0.16 eV. The first polarisation lies at 32° from a and the last nearly perpendicular to the ab plane, 73° apart.", "Up to 9 eV, the mean ε₂, smoothed by 0.1 eV, has 5 peaks, of which the lowest in energy and the most prominent are 4.7 at 2.9 eV, 1.3 at 4.2 eV, 1.3 at 4.7 eV and 0.69 at 6.1 eV.", "The mean index rises by 0.5146 from 656 to 486 nm, for an Abbe number of 2.2, which doesn't count, since the crystal absorbs at or near those wavelengths.", "Sunlight (AM1.5G) offers 8.8 mA/cm² above the band gap of 2.31 eV, of which a film 500 nm thick on a mirror, with no reflection at its front, absorbs 7.9. With only the radiative loss of a perfect absorber with that gap, a film's efficiency would be 14.6%.", "The remaining notes are on the crystal's structure and ground state.", "In its magnetic order, a distortion shifts atoms by up to 0.01 Å, which is averaged out in the structure that is given."]}, "run_times": {"this_property": ["HSE06 single point with band energies (24 atoms, 30 k-points, bands at 7 k-points, spin-polarised): 98 s on 16 vCPUs (Intel Xeon).", "r²SCAN+U single point with independent-particle optics (24 atoms, 128 k-points, 173 bands, k·p interpolation between the k-points, spin-polarised): 2.0 min on 16 vCPUs (Intel Xeon).", "r²SCAN+U single point with independent-particle optics (24 atoms, 128 k-points, 1 k-point for the optics, 41 empty bands, spin-polarised): 2.5 min on 16 vCPUs (Intel Xeon).", "Together these used 98 vCPU-minutes."]}}